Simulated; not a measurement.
{"formula": "CsTi3O(PO4)(P2O7)2", "space_group": "Cm", "property": "elastic stiffness", "method": {"name": "r²SCAN, from the stresses under strains of about 1% with the atoms relaxed, at 0 K", "program": "dft", "known_error": "In our tests of r²SCAN on semiconductors and insulators without moments, the bulk modulus was typically 6% from the measured one (167 crystals), and the shear modulus 4%, mostly too high (57)."}, "notes": ["The constants are the independent ones, in Voigt's notation, with x along a and y in the plane of a and b.", "The first three moduli are a polycrystal's, as Hill's means of Reuss's and Voigt's bounds, and they give the sound speeds and the Debye temperature. The hydrostatic bulk modulus is a single crystal's, in the limit of zero pressure. The minimum conductivity is Cahill's estimate of what vibrations alone would carry in the same solid fully disordered, at high temperature, and isn't the crystal's.", "An elastically stable crystal can still have unstable vibrations.", "The remaining notes are on the crystal's structure and ground state.", "In a wide-gap oxide of Ti, V, Nb, Ta, Mo or W, the gap in r²SCAN is typically 0 to 15% below the measured edge of absorption, by our tests."], "values": {"bulk_modulus_GPa": 96.0, "shear_modulus_GPa": 42.9, "young_modulus_GPa": 112, "poisson_ratio": 0.31, "elastically_stable": true, "elastic_constants_GPa": {"C11": 135, "C12": 61.0, "C13": 62.2, "C22": 176, "C23": 56.5, "C33": 219, "C44": 34.7, "C55": 35.2, "C66": 42.0, "C15": 17.8, "C25": 10.0, "C35": -10.1, "C46": 5.3}, "density_g_per_cm3": 3.01, "hydrostatic_bulk_modulus_GPa": 93.1, "bulk_modulus_bounds_GPa": [93.1, 98.9], "shear_modulus_bounds_GPa": [39.9, 45.8], "universal_anisotropy_index": 0.79, "bulk_over_shear_modulus": 2.24, "young_moduli_along_x_y_z_GPa": [96.1, 144, 174], "linear_compressibilities_along_x_y_z_per_TPa": [5.37, 3.34, 2.04], "longitudinal_sound_speed_km_per_s": 7.13, "transverse_sound_speed_km_per_s": 3.77, "mean_sound_speed_km_per_s": 4.22, "debye_temperature_K": 515, "minimum_lattice_thermal_conductivity_W_per_m_K": 1.4}, "structure": {"cell": {"a": 9.378, "b": 14.194, "c": 6.338, "beta": 105.8}, "sites": [["Cs", "2a", -0.0006, 0, 0.002], ["Ti", "2a", 0.3319, 0, 0.6798], ["Ti", "4b", 0.2309, 0.3769, 0.3431], ["P", "2a", 0.4283, 0, 0.221], ["P", "4b", 0.0975, 0.185, 0.5246], ["P", "4b", 0.1338, 0.3537, 0.794], ["O", "2a", 0.3251, 0, 0.3718], ["O", "2a", 0.3287, 0, 0.9845], ["O", "2a", 0.7829, 0, 0.3394], ["O", "4b", 0.024, 0.4109, 0.2623], ["O", "4b", 0.0965, 0.2454, 0.7384], ["O", "4b", 0.1717, 0.2408, 0.3825], ["O", "4b", 0.1792, 0.0954, 0.6191], ["O", "4b", 0.2177, 0.3558, 0.0341], ["O", "4b", 0.2345, 0.3878, 0.6584], ["O", "4b", 0.4374, 0.3374, 0.4119], ["O", "4b", 0.4864, 0.0955, 0.7432]], "relaxed_in": "r²SCAN", "starting_structure": "a calculated one from the Materials Project"}, "ground_state": {"method": "r²SCAN", "program": "dft", "energy_above_hull_meV_per_atom": 0, "magnetic_order": "none"}, "run_times": {"this_property": ["r²SCAN relaxation in a fixed cell for the elastic constants, 9 runs (28 atoms, 54 k-points): from 22 s (2 steps) to 67 s (7 steps) on 16 vCPUs (AMD EPYC), summing to 7.3 min."]}}